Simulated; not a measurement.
{"formula": "Cs3KS4", "space_group": "Immm", "property": "electric field gradients and quadrupole couplings", "method": {"name": "r²SCAN+rVV10", "program": "dft", "known_error": "In our tests on 74 crystals, 83 quadrupole couplings of various elements lay typically 10% from the measured ones, and within 25% four times in five, though small ones can be far off."}, "notes": ["The gradients are for atoms at rest. Vzz is the tensor's principal value of largest size. A coupling is the size of eQVzz/h, for the isotope's tabulated quadrupole moment Q (Stone, IAEA, INDC(NDS)-0833, 2021). A site's number counts its element's sites in the structure's order.", "The remaining notes are on the crystal's structure and ground state.", "The gap in r²SCAN+rVV10 is typically 20 to 30% too narrow, by our tests."], "values": {"sites": {"Cs1": {"Vzz_1e21_V_per_m2": 13.0, "asymmetry": 0.01, "isotope": "133Cs", "quadrupole_coupling_size_MHz": 1.08, "highest_NQR_line_MHz": 0.232}, "Cs2": {"Vzz_1e21_V_per_m2": 2.32, "asymmetry": 0.13, "isotope": "133Cs", "quadrupole_coupling_size_MHz": 0.192, "highest_NQR_line_MHz": 0.041}, "K": {"Vzz_1e21_V_per_m2": 5.41, "asymmetry": 0.19, "Vzz_axis": "along a", "isotope": "39K", "quadrupole_coupling_size_MHz": 7.88, "highest_NQR_line_MHz": 3.97}, "S": {"Vzz_1e21_V_per_m2": 27.6, "asymmetry": 0.01, "isotope": "33S", "quadrupole_coupling_size_MHz": 46.3, "highest_NQR_line_MHz": 23.2}}}, "structure": {"cell": {"a": 5.083, "b": 6.14, "c": 18.793}, "sites": [["Cs", "2a", 0, 0, 0], ["Cs", "4j", 0.5, 0, 0.298], ["K", "2c", 0.5, 0.5, 0], ["S", "8l", 0, 0.3281, 0.3774]], "relaxed_in": "r²SCAN+rVV10", "starting_structure": "a calculated one from the Alexandria database"}, "ground_state": {"method": "r²SCAN+rVV10", "program": "dft", "energy_above_hull_meV_per_atom": 59, "magnetic_order": "none"}, "run_times": {"this_property": ["r²SCAN+rVV10 single point with electric field gradients (8 atoms, 120 k-points): 18 s on 4 vCPUs (Intel Xeon)."]}}